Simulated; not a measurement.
{"material": "amorphous SiO₂/largely crystalline HfO₂ with an oxide layer of 75% Ga and 25% C", "family": "dipole layers between amorphous silica and largely crystalline hafnia", "design": {"dopant": "C", "codopant": "Ga", "share": 75}, "added_cations_1e14_per_cm2": {"C": 1.81, "Ga": 5.44}, "method": "Learned potentials made this structure. NEP89 quenched the two films, and PET-MAD relaxed them, and then, with every mass set to 25 u, melted the middle of the stack at 5000 K, held it at 3200 K for 4.5 ps, cooled it to 1400 K in 9 ps and then to 100 K, and relaxed it. r²SCAN at 500 eV (PAW, Γ point, dipole correction) then relaxed it for up to 12 steps, towards 0.12 eV/Å. Atoms tagged 0 stayed where the potentials put them, and those tagged 2 moved as one body. The undoped stacks' and crystalline oxides' values were calculated beforehand in the DFT code, with the same PAW files. A threshold shift is the vacuum step of a blank, which is the same stack with a layer of HfO₂, less this stack's. In trials with C alone, no chain of bonds joined the silica to the hafnia in 12 of 16 cells. The shift of such a cell is that of two separate faces with the oxide between them, and not of a bonded gate stack. About half of the carbon was free CO₂.", "check_against_measurements": "This method missed its check: for six elements, differences between mean shifts were 0.32 V off, where 0.25 was allowed and predicting no change gives 0.44. That supports a large change's direction, and not its size. The other quantities are unchecked. No measured shift was compared for C. No measured shift was compared for Ga.", "limits": "There is no silicon channel, gate metal or fixed charge, and the layer was put at the interface by hand. The potentials have no explicit long-range electrostatics. PET-MAD's energies favour large dipoles more than r²SCAN's do, so it probably exaggerates differences between layers. The slab's free faces can set its gap. The melt's height is fixed by an assumed volume for each oxide, which the added thickness mostly repeats.", "note": "This is one small glass. Its step scatters from glass to glass by 0.6 to 1.2 V, depending on the layer, so only the mean of many is a prediction. A state's shares are as the DFT code divides it among the atoms, and another division would give other shares.", "zero_of_the_shifts": "The blank only adds HfO₂ to HfO₂, which should shift nothing, yet its vacuum step lies 0.26 ± 0.05 V from that of the stack with no layer, for an unknown cause. So the zero of these shifts is unsure by about that much, and those from the blank were mostly more negative than the measured ones.", "threshold_shift_of_all_cells_V": {"mean": 0.051, "standard_error": 0.082, "cells": 126, "mean_from_the_stack_with_no_layer": 0.314}, "r2SCAN": {"vacuum_step_hafnia_less_silica_eV": -1.8, "slab_gap_eV": 3.857, "highest_filled_state_shares": {"O": 0.94, "Si": 0.04, "Hf": 0.0, "Ga": 0.02, "C": 0.0}, "lowest_empty_state_shares": {"O": 0.51, "Si": 0.02, "Hf": 0.18, "Ga": 0.29, "C": 0.0}, "threshold_shift_V": 0.834, "largest_force_left_eV_per_angstrom": 0.242, "dopants": {"C": {"effective_coordination_number": 2.0, "oxygen_bond_angstrom": 1.161, "share_of_its_oxygens_on_Si": 0.0, "share_of_its_oxygens_on_Hf": 0.0}, "Ga": {"effective_coordination_number": 3.86, "oxygen_bond_angstrom": 1.855, "share_of_its_oxygens_on_Si": 0.5, "share_of_its_oxygens_on_Hf": 0.5}}, "Si_O_Si_bridges": 43, "oxygens_on_one_Si": 10, "O_O_bonds": 0}, "HSE06_on_that_structure": {"vacuum_step_hafnia_less_silica_eV": -1.887, "slab_gap_eV": 5.031}, "structure_from_the_learned_potentials": {"cell_angstrom": [10.5, 10.5, 29.0], "elements": "O Si Si Si O O O Si O O O O O O O Si O O Si Si O O Si O O Si O O Si O Si O Si O Si O O O Si O O O O O Si Si O O O Si O O O O Si O O Si O O O O O Si O Si O Si Si Si O O O O Hf O O O Hf Hf O Hf O Hf Hf O O Hf O O O O Hf O O O O Hf Hf O O O Hf O O Hf O O O O Hf O Hf Hf O O Hf Hf Hf O O O O O O O O O Hf O O Hf Hf Hf Hf O O O O Hf O O O O Ga O O O Ga C O O Ga Ga O O O O O Ga Ga O O O C", "tags": "000101011001010100111011011100010111100000010000100101010111101011000101121212111112222212121112122222221121222112121211212212111121221211222111111111111111111111111", "positions_angstrom": [[7.743, 0.365, 5.598], [9.655, 6.299, 8.217], [7.18, 1.645, 6.473], [8.576, 6.703, 11.214], [1.966, 5.513, 5.8], [2.398, 3.404, 9.67], [10.245, 7.582, 7.432], [2.7, 9.725, 10.247], [2.7, 0.833, 10.526], [6.762, 8.245, 5.403], [7.498, 1.3, 8.051], [9.546, 1.489, 14.565], [8.402, 5.485, 7.566], [6.069, 9.88, 12.432], [0.429, 5.288, 8.138], [9.717, 0.054, 13.865], [3.124, 0.401, 6.824], [3.268, 7.054, 7.562], [1.728, 9.068, 12.826], [3.402, 4.718, 12.999], [7.117, 5.894, 11.184], [9.973, 4.476, 5.846], [5.495, 6.217, 11.228], [5.243, 7.506, 12.182], [5.882, 6.712, 7.391], [0.555, 6.202, 13.286], [8.126, 8.191, 11.671], [7.351, 10.165, 10.156], [1.796, 0.036, 7.694], [5.55, 1.588, 6.274], [4.544, 6.226, 8.149], [1.628, 8.98, 11.207], [3.195, 3.532, 8.241], [9.208, 6.716, 9.716], [2.579, 2.154, 15.582], [0.657, 2.204, 11.209], [0.069, 5.694, 14.733], [1.057, 1.199, 8.589], [6.973, 10.341, 8.6], [4.412, 6.795, 5.264], [4.245, 4.676, 7.766], [9.366, 8.758, 5.412], [4.045, 2.17, 8.349], [4.562, 5.125, 11.928], [7.913, 9.271, 5.992], [8.308, 4.665, 6.169], [7.144, 5.593, 5.365], [2.264, 9.379, 8.74], [4.236, 2.297, 15.342], [2.872, 6.86, 5.984], [5.365, 10.351, 8.242], [4.876, 6.409, 9.723], [7.734, 9.245, 7.641], [4.194, 9.255, 10.622], [6.051, 6.814, 5.779], [3.281, 3.152, 12.653], [7.751, 3.126, 6.143], [7.556, 9.706, 11.721], [0.768, 10.304, 13.296], [3.907, 5.14, 14.494], [1.138, 7.721, 13.463], [1.903, 3.441, 7.229], [9.769, 6.176, 12.229], [0.908, 4.65, 6.706], [1.851, 5.326, 12.761], [4.704, 9.02, 12.146], [0.64, 10.018, 6.723], [0.274, 8.526, 6.232], [4.538, 0.976, 7.392], [1.65, 1.962, 9.94], [1.712, 7.989, 5.594], [8.657, 10.498, 12.607], [3.106, 6.057, 17.894], [2.11, 5.768, 21.915], [9.841, 2.114, 19.545], [10.084, 2.273, 21.708], [10.351, 1.539, 17.672], [2.111, 9.269, 21.918], [4.29, 2.445, 19.586], [4.588, 5.773, 19.502], [8.476, 9.403, 17.949], [9.887, 5.877, 19.631], [0.531, 9.054, 17.822], [3.577, 9.268, 23.315], [6.241, 0.525, 22.213], [7.357, 2.276, 21.916], [4.829, 5.774, 21.731], [6.241, 7.522, 22.214], [9.443, 9.343, 14.912], [4.872, 0.522, 23.688], [4.37, 4.019, 17.902], [7.687, 4.025, 23.732], [9.823, 9.309, 19.616], [3.206, 4.292, 20.028], [0.358, 3.995, 19.806], [7.354, 9.274, 21.918], [3.497, 0.504, 19.711], [3.577, 2.267, 23.315], [8.834, 2.273, 23.296], [10.126, 7.523, 23.663], [7.686, 0.526, 23.731], [10.082, 5.772, 21.708], [3.576, 5.768, 23.313], [4.829, 9.273, 21.732], [0.74, 7.539, 20.032], [1.953, 0.409, 18.254], [2.429, 7.517, 23.731], [2.373, 2.338, 18.706], [2.429, 4.018, 23.731], [4.872, 7.519, 23.688], [0.997, 0.518, 22.196], [5.969, 6.034, 17.909], [2.051, 7.601, 18.463], [0.997, 4.018, 22.193], [3.462, 7.526, 19.919], [2.428, 0.517, 23.736], [6.854, 4.076, 18.065], [8.834, 5.772, 23.296], [2.099, 4.278, 18.257], [6.378, 8.216, 15.194], [10.127, 4.02, 23.664], [8.816, 7.08, 16.814], [10.124, 0.522, 23.664], [4.872, 4.021, 23.689], [8.205, 5.371, 18.84], [4.83, 2.275, 21.732], [5.979, 0.457, 20.147], [8.678, 0.422, 19.952], [4.604, 9.291, 19.626], [6.006, 7.454, 20.077], [2.112, 2.266, 21.917], [7.247, 7.521, 18.409], [0.996, 7.519, 22.193], [8.833, 9.272, 23.296], [7.178, 0.524, 18.522], [7.356, 5.773, 21.916], [0.539, 5.824, 17.879], [5.887, 4.035, 19.971], [7.687, 7.522, 23.73], [6.241, 4.024, 22.214], [10.082, 9.272, 21.708], [6.033, 9.231, 18.19], [0.708, 0.429, 19.99], [8.025, 2.553, 18.859], [9.564, 8.77, 16.564], [7.47, 2.575, 11.197], [3.369, 9.287, 13.103], [7.505, 1.188, 16.464], [5.88, 1.985, 16.143], [8.251, 3.122, 10.54], [8.722, 7.626, 19.827], [8.925, 3.908, 16.649], [1.679, 2.389, 12.659], [4.354, 4.246, 15.984], [3.13, 9.206, 18.058], [1.55, 2.13, 14.382], [2.389, 0.802, 16.405], [5.568, 1.825, 18.023], [7.302, 6.32, 14.229], [9.733, 5.518, 16.301], [9.214, 2.109, 16.221], [2.296, 3.6, 16.349], [9.026, 3.68, 9.882], [6.228, 3.819, 16.099], [6.835, 7.268, 14.697]]}, "structure_after_r2SCAN": {"cell_angstrom": [10.5, 10.5, 29.0], "elements": "O Si Si Si O O O Si O O O O O O O Si O O Si Si O O Si O O Si O O Si O Si O Si O Si O O O Si O O O O O Si Si O O O Si O O O O Si O O Si O O O O O Si O Si O Si Si Si O O O O Hf O O O Hf Hf O Hf O Hf Hf O O Hf O O O O Hf O O O O Hf Hf O O O Hf O O Hf O O O O Hf O Hf Hf O O Hf Hf Hf O O O O O O O O O Hf O O Hf Hf Hf Hf O O O O Hf O O O O Ga O O O Ga C O O Ga Ga O O O O O Ga Ga O O O C", "tags": "000101011001010100111011011100010111100000010000100101010111101011000101121212111112222212121112122222221121222112121211212212111121221211222111111111111111111111111", "positions_angstrom": [[7.743, 0.365, 5.598], [9.655, 6.299, 8.217], [7.18, 1.645, 6.473], [8.453, 6.566, 11.159], [1.966, 5.513, 5.8], [2.416, 3.393, 9.675], [10.245, 7.582, 7.432], [2.648, 9.704, 10.268], [2.594, 0.799, 10.564], [6.762, 8.245, 5.403], [7.498, 1.3, 8.051], [9.372, 0.988, 14.614], [8.402, 5.485, 7.566], [6.027, 9.758, 12.448], [0.429, 5.288, 8.138], [9.586, -0.353, 13.796], [3.124, 0.401, 6.824], [3.268, 7.054, 7.562], [1.699, 8.786, 12.808], [3.323, 4.501, 12.922], [7.01, 5.741, 11.123], [9.973, 4.476, 5.846], [5.41, 6.133, 11.202], [5.2, 7.402, 12.18], [5.882, 6.712, 7.391], [0.386, 5.927, 13.213], [7.973, 8.029, 11.63], [7.296, 10.09, 10.145], [1.796, 0.036, 7.694], [5.55, 1.588, 6.274], [4.544, 6.226, 8.149], [1.608, 8.867, 11.192], [3.195, 3.532, 8.241], [9.169, 6.672, 9.708], [2.103, 1.809, 15.311], [0.517, 2.306, 11.056], [-0.144, 5.511, 14.67], [1.057, 1.199, 8.589], [6.973, 10.341, 8.6], [4.412, 6.795, 5.264], [4.245, 4.676, 7.766], [9.366, 8.758, 5.412], [4.045, 2.17, 8.349], [4.398, 5.073, 11.862], [7.913, 9.271, 5.992], [8.308, 4.665, 6.169], [7.144, 5.593, 5.365], [2.264, 9.379, 8.74], [3.76, 1.913, 15.124], [2.872, 6.86, 5.984], [5.365, 10.351, 8.242], [4.81, 6.425, 9.721], [7.734, 9.245, 7.641], [4.148, 9.241, 10.656], [6.051, 6.814, 5.779], [3.24, 2.953, 12.572], [7.751, 3.126, 6.143], [7.481, 9.567, 11.676], [0.656, 9.854, 13.408], [3.678, 4.946, 14.433], [1.232, 7.31, 13.284], [1.903, 3.441, 7.229], [9.611, 5.98, 12.174], [0.908, 4.65, 6.706], [1.577, 4.828, 12.712], [4.652, 8.915, 12.159], [0.64, 10.018, 6.723], [0.274, 8.526, 6.232], [4.538, 0.976, 7.392], [1.619, 1.962, 9.928], [1.712, 7.989, 5.594], [8.664, 10.323, 12.455], [2.586, 5.557, 17.682], [1.541, 5.306, 21.656], [9.271, 1.656, 19.338], [9.514, 1.811, 21.45], [9.878, 1.105, 17.511], [1.542, 8.807, 21.659], [3.79, 1.939, 19.329], [4.055, 5.311, 19.269], [7.952, 8.966, 17.655], [9.341, 5.444, 19.385], [0.003, 8.607, 17.571], [3.008, 8.805, 23.057], [5.672, 0.062, 21.955], [6.787, 1.813, 21.657], [4.259, 5.311, 21.473], [5.672, 7.06, 21.955], [9.096, 8.826, 14.627], [4.302, 0.059, 23.429], [3.975, 3.56, 17.739], [7.118, 3.562, 23.474], [9.288, 8.864, 19.349], [2.675, 3.824, 19.792], [-0.177, 3.536, 19.573], [6.784, 8.812, 21.66], [2.921, 0.027, 19.464], [3.007, 1.805, 23.057], [8.264, 1.81, 23.038], [9.557, 7.061, 23.404], [7.116, 0.063, 23.472], [9.513, 5.31, 21.45], [3.006, 5.305, 23.055], [4.259, 8.811, 21.474], [0.203, 7.095, 19.771], [1.408, -0.02, 17.958], [1.859, 7.055, 23.473], [1.912, 1.879, 18.416], [1.86, 3.556, 23.473], [4.303, 7.057, 23.43], [0.428, 0.056, 21.938], [5.435, 5.592, 17.663], [1.534, 7.138, 18.195], [0.428, 3.555, 21.935], [2.91, 7.08, 19.659], [1.859, 0.055, 23.478], [6.317, 3.643, 17.859], [8.264, 5.309, 23.037], [1.547, 3.806, 18.078], [5.853, 7.468, 15.293], [9.558, 3.557, 23.406], [8.32, 6.616, 16.581], [9.555, 0.06, 23.405], [4.303, 3.559, 23.431], [7.664, 4.922, 18.618], [4.26, 1.812, 21.474], [5.406, 0.04, 19.877], [8.111, -0.044, 19.69], [4.042, 8.845, 19.359], [5.463, 6.998, 19.817], [1.542, 1.804, 21.659], [6.702, 7.075, 18.13], [0.427, 7.056, 21.935], [8.263, 8.81, 23.037], [6.634, 0.055, 18.239], [6.786, 5.311, 21.658], [0.022, 5.378, 17.668], [5.378, 3.567, 19.764], [7.118, 7.06, 23.472], [5.672, 3.561, 21.956], [9.513, 8.81, 21.45], [5.498, 8.779, 17.946], [0.164, -0.02, 19.741], [7.493, 2.096, 18.573], [9.057, 8.305, 16.3], [7.181, 2.451, 11.149], [3.317, 9.065, 13.134], [7.021, 0.761, 16.212], [5.392, 1.565, 15.891], [7.941, 3.016, 10.478], [8.182, 7.191, 19.546], [8.518, 3.507, 16.382], [1.446, 2.739, 12.504], [3.885, 3.861, 15.857], [2.594, 8.757, 17.774], [1.163, 1.96, 14.055], [1.809, 0.456, 16.107], [4.998, 1.282, 17.728], [6.853, 5.744, 14.104], [9.328, 5.104, 16.086], [8.727, 1.7, 16.09], [1.89, 3.249, 16.136], [8.695, 3.595, 9.812], [5.772, 3.38, 15.894], [6.342, 6.604, 14.683]]}, "run_times": ["melt and quench of 2 cells with the learned potential PET-MAD, 64 runs (165 atoms): 2,053 to 5,381 s each on 4 vCPUs (AMD EPYC, Intel Xeon).", "r²SCAN relaxation, 126 runs (165 atoms): 139 to 1,157 s each on 16 vCPUs (AMD EPYC, Intel Xeon).", "HSE06 single point, 4 runs (165 atoms): 400 to 751 s each on 16 vCPUs (AMD EPYC, Intel Xeon)."]}